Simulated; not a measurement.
{"formula": "BaAsF5", "space_group": "P-1", "property": "lattice thermal conductivity", "of": {"temperature_K": 600}, "method": {"name": "the phonons' Boltzmann equation with three-phonon, four-phonon and isotope scattering, and wave-like tunnelling between branches, on forces from r²SCAN", "program": "The DFT code, phono3py 4.13 and FourPhonon 1.3, with our own scripts for the force constants", "known_error": "In our tests near 300 K, some in PBEsol, crystals that were too anharmonic for this method or had imaginary modes came out at 0.3 to 4 times the measured value."}, "notes": ["The crystal is taken as perfectly ordered, and any mixing of its elements on one kind of site, as in a solid solution, would usually lower the conductivity, and greatly if their masses differ widely.", "An element's sites are numbered in the order in which the structure lists them.", "Wavevectors q are in the reciprocal axes of the conventional cell.", "The remaining notes are on the crystal's structure and ground state.", "The gap of a halide in r²SCAN is typically 25 to 35% too narrow, by our tests."], "caution": "Some of these results are doubtful; see the notes after them.", "values": {"conductivity_W_per_m_K": null}, "structure": {"cell": {"a": 4.587, "b": 6.044, "c": 8.267, "alpha": 91.64, "beta": 103.64, "gamma": 90.13}, "sites": [["Ba", "2i", 0.1918, 0.2631, 0.3563], ["As", "2i", 0.323, 0.2186, 0.8441], ["F", "2i", 0.0596, 0.7401, 0.2565], ["F", "2i", 0.221, 0.956, 0.912], ["F", "2i", 0.2481, 0.3443, 0.0348], ["F", "2i", 0.3043, 0.5229, 0.6239], ["F", "2i", 0.3115, 0.0141, 0.6251]], "relaxed_in": "r²SCAN", "starting_structure": "a guess, made by putting other elements into another crystal's structure, and relaxing or resizing it with learned potentials"}, "ground_state": {"method": "r²SCAN", "program": "dft", "energy_above_hull_meV_per_atom": 0, "magnetic_order": "none"}, "notes_on_the_results": {"notes": ["The conductivity isn't settled, since at 600 K the calculated widths of its phonons are on average 14.5% of their frequencies, and we trust this perturbation theory only up to 8%. The fitted force constants give no imaginary phonon.", "The solution itself came to 0.77 W/(m K), as a mean over directions. That and the figures below may be far off, and count as no values. In our tests, crystals that were too anharmonic mostly came out at 0.4 to 0.9 times their measured conductivities, but CuI at 4 times. The force constants were fitted to the forces in 142 randomly displaced supercells, with Born charges found by perturbation theory with r²SCAN.", "By direction, the solution came to 0.74 W/(m K) along a, 0.74 along b and 0.86 along c, and its principal values are 0.68, 0.72 and 0.92. The lowest lies 48° from the normal to b and c.", "The heat capacity is 2.51 MJ/(m³ K). In displacements as large as classical thermal motion's, the cubic forces are 27% of the harmonic ones. The strongest bonds set that figure, which says little of a loosely held atom. Over all the modes, most of which carry little heat, the phonons' widths are on average 14.5% of their frequencies. Four-phonon collisions make 29% of the scattering of those that carry the heat.", "Half of the heat is carried by phonons below 42 cm⁻¹, and nine tenths below 294, in a spectrum that reaches 643 and whose widest gap runs from 356 to 471. Half is carried by free paths of over 2.3 nm, in modes that hold 1.5% of the heat capacity. Half is carried by phonons that are faster than 1.7 km/s, and half by those that live longer than 1.2 ps. These medians follow whichever modes still carry the heat, so more scattering can raise them.", "By frequency, in steps of 100 cm⁻¹ from zero, the shares of the heat are 79, 7, 4, 2, 1 and 5%, with 2% above 600. By branch, counted from the lowest at each wavevector, the first 6 carry 23, 23, 20, 5, 3 and 1%, and the other 36 together 26%.", "These are the 8 modes with the largest shares of the heat on this mesh of 495 wavevectors, each with its number of equivalent wavevectors, its frequency, speed and lifetime, and their joint share: branch 3 at q = (1/11, 0, 0), ×2, 25 cm⁻¹, 3.6 km/s, 5.4 ps, 2.7%; branch 3 at q = (0, 1/9, 0), ×2, 19 cm⁻¹, 3.2 km/s, 6.0 ps, 2.0%; branch 2 at q = (0, 0, 1/5), ×2, 16 cm⁻¹, 2.1 km/s, 9.2 ps, 2.0%; branch 1 at q = (0, 1/9, 0), ×2, 10 cm⁻¹, 1.6 km/s, 14 ps, 1.3%; branch 2 at q = (0, 1/9, 0), ×2, 13 cm⁻¹, 2.3 km/s, 7.3 ps, 1.3%; branch 3 at q = (0, 0, 1/5), ×2, 30 cm⁻¹, 3.5 km/s, 2.1 ps, 1.2%; branch 2 at q = (1/11, 0, 0), ×2, 15 cm⁻¹, 2.1 km/s, 6.7 ps, 1.2%; branch 3 at q = (1/11, 0, −1/5), ×2, 37 cm⁻¹, 3.7 km/s, 1.8 ps, 1.1%. The modes nearest Γ also stand for the longer waves that the mesh misses, so their shares, and those of the lowest frequencies, depend on the mesh. The four-phonon rates are sampled at random, so the lifetime and share of a mode that is scattered mostly that way can be far off.", "It would be 21% higher without four-phonon scattering, the same with one isotope of each element, and the same by relaxation times, which treat every collision as resisting the flow. Tunnelling between modes gives 56% of it, or 0.43 W/(m K), which is left out of the shares of the heat above. Our own correction for the longest sound waves, which phono3py's mesh samples poorly, gives 5% of the conductivity. In grains of 100 nm, whose walls scatter every phonon, it is 0.75 W/(m K), or 97% as much. That includes 0.43 W/(m K) of tunnelling, which was calculated again with the walls' scattering added to the modes' widths. Of the heat in those grains, tunnelling aside, half is carried below 43 cm⁻¹ and nine tenths below 303, and the lowest three branches carry 63%. With tunnelling, the conductivity within such a grain is 0.72 W/(m K) along a, 0.72 along b and 0.85 along c. Tunnelling isn't calculated again for the mean values without four-phonon scattering and with one isotope of each element, but is held at 0.43 W/(m K).", "By the fitted force constants, the lowest optical mode at Γ is 48 cm⁻¹, with 58% of its kinetic energy on F (22% on F2 and 20% on F3), 30% on Ba and 12% on As; and the lowest mode of the waves that double the cell, at q = (0, 0, 1/2), is 27 cm⁻¹, with 68% of its kinetic energy on Ba and 22% on F. Under 40 cm⁻¹ the fit can be off by tens of cm⁻¹, and can hide a weak instability. A mode can be low because its atoms are heavy, so these shares needn't show which atom is held most loosely.", "At 600 K its phonons are strongly damped. Heat then also shifts their frequencies, which is left out, and can change the value by a third or more.", "A separate calculation of its harmonic spectrum, by frozen waves, found no imaginary mode at its own wavevectors."]}, "run_times": {"this_property": ["Drawing of randomly displaced supercells: 2 s on 4 vCPUs (AMD EPYC).", "r²SCAN single point, 80 runs: from 4 s (70 atoms, 4 k-points) to 27 s (70 atoms, 6 k-points) on 16 vCPUs, summing to 14 min.", "r²SCAN single point, 66 runs: from 16 s (42 atoms, 4 k-points) to 40 s (42 atoms, 2×2×2 k-mesh) on 4 vCPUs (Intel Xeon), summing to 29 min.", "r²SCAN DFPT permittivity and Born charges with their ground state (14 atoms, 40 k-points, further k-points of its own for the field's response): 15 s on 16 vCPUs (Intel Xeon).", "phono3py and FourPhonon, phonon Boltzmann transport with three-phonon scattering and randomly sampled four-phonon processes, after a fit of force constants to given forces (14 atoms, 495 three-phonon q-points): 8.2 min on 16 vCPUs (AMD EPYC).", "Together these used 7.8 vCPU-hours."]}}